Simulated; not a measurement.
{"formula": "TbCrO3", "space_group": "Pnma", "property": "refractive index and optical absorption", "method": {"name": "r²SCAN+U by independent particles, moved to HSE06's gap, without excitons, local fields, phonons or spin–orbit coupling", "program": "our DFT code", "known_error": "We have no test on magnets or with 4f electrons held in the core, and in our tests on 54 other crystals with direct gaps over 1.2 eV, it missed the refractive index measured below the gap by 3% on average."}, "notes": ["In a magnet one shift for all transitions is crude, and those within an ion's own shell, which colour many such crystals, are missing. The 4f electrons of Tb are held in the core, so every transition from or to them is missing, and the real crystal can absorb light below these onsets.", "The onsets share the error of HSE06's gap. In our tests on 44 magnetic insulators of 3d metals, HSE06 missed the measured gap, mostly an edge of absorption, by 0.7 eV on average, and was usually too wide.", "Coordinates of k are in the reciprocal axes of the conventional cell.", "The remaining notes are on the crystal's structure and ground state.", "Tb is calculated as trivalent, with its 4f electrons held in the core, so their moment and levels are left out. Its PAW file is pslibrary's, regenerated with an added f projector that was set by agreement with VASP.", "Tb's filled 4f level can really lie above the anions' bands, and narrow the gap greatly.", "In our tests on oxides, the gap in r²SCAN with a U missed measured ones by 0.5 eV on average, and was about as often too wide as too narrow.", "r²SCAN+U can choose the wrong magnetic order, or give one to a crystal that really has none."], "values": {"refractive_index_at_long_wavelengths": 2.1, "electronic_permittivity": 4.43, "refractive_index_at_589_nm": 2.15, "refractive_index_at_589_nm_by_polarisation": {"along a": 2.16, "along b": 2.13, "along c": 2.15}, "birefringence_at_long_wavelengths": 0.033, "birefringence_at_589_nm": 0.037, "abbe_number": 37, "onset_of_direct_absorption_at_1_per_μm_eV": 4.67, "onset_above_band_gap_eV": 0.26, "onset_of_direct_absorption_at_10_per_μm_eV": 5.26, "direct_absorption_at_589_nm_per_μm": 0, "efficiency_of_an_ideal_solar_cell_0.5_μm_thick_by_direct_absorption_percent": 0.0}, "structure": {"cell": {"a": 5.535, "b": 7.563, "c": 5.259}, "sites": [["Tb", "4c", 0.0659, 0.25, 0.4825], ["Cr", "4a", 0, 0, 0], ["O", "4c", 0.4669, 0.25, 0.6031], ["O", "8d", 0.1996, 0.553, 0.6953]], "relaxed_in": "r²SCAN+U (U = 1 eV on Cr)", "starting_structure": "a calculated one from the Materials Project"}, "measured": ["The measured optical gap is 3.27 eV, from a Tauc plot for a direct gap, at an unstated temperature, by diffuse reflectance, on a powder, taken here to be of the form with space group Pnma (Shi et al., Physical Review B, 2022). The calculation holds the 4f electrons of Tb in the core, and so leaves out their levels, which may set a measured gap.", "A measured optical gap includes the effect of vibrations, which usually narrow it, by as much as 1 eV in the widest gaps. The exciton's binding lowers it too, and only some calculations include that. It can lie above a calculated one where the gap is indirect or forbidden, or where it is read from a Tauc plot, which depends on the kind of transition that is assumed."], "ground_state": {"method": "r²SCAN+U", "program": "our DFT code", "energy_above_hull_meV_per_atom": 0, "magnetic_order_without_4f_moments": "antiferromagnetic"}, "notes_on_the_results": {"notes": ["Every transition is moved up by 1.45 eV, which makes the least direct gap 4.50 eV, as in HSE06. The band gap in HSE06 is 4.41 eV, and without phonons nothing is absorbed between the two.", "The transition across r²SCAN+U's least direct gap, at the zone-boundary point k = (0.5, 0, 0.5), is forbidden or nearly so: its Kane energy 2|p|²/m is under 0.01 eV. The first transition at that point whose mean Kane energy is 1 eV or more lies 1.73 eV higher.", "Some polarisation reaches 1 per μm at 4.63 eV, and at 4.75 eV all of them do, a spread of 0.12 eV. By axis, it is first reached at 4.68 eV along a, 4.63 eV along b and 4.75 eV along c.", "Up to 11 eV, the mean ε₂, smoothed, has peaks of 0.96 at 5.3 eV, 3.5 at 6.3 eV, 5.7 at 7.7 eV and 6.2 at 9.9 eV."]}, "run_times": {"this_property": ["Our DFT code, HSE06 single point with band energies (20 atoms, 32 k-points, bands at 2 k-points, spin-polarised): 3.3 min on 16 vCPUs (AMD EPYC).", "Our DFT code, r²SCAN+U single point with independent-particle optics, 2 runs (20 atoms, 200 k-points, spin-polarised): 50 s (1 k-point for the optics, 70 empty bands) and 18 min (92 empty bands) on 16 vCPUs (AMD EPYC).", "Together these used 5.9 vCPU-hours."]}}